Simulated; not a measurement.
{"formula": "C8H7KO2S", "space_group": "P2_1/c", "property": "one free layer's structure and bands, and the energy to peel it off the crystal", "method": {"name": "r²SCAN+rVV10, with HSE06 for the gap that is marked so", "program": "dft", "known_error": "In our tests its exfoliation energies lay within the wide scatter of measurements for three crystals and 35% under the one measurement for a fourth, the gaps of 11 monolayers were on average a fifth narrower than tunnelling spectra give on a substrate (which itself narrows them), and the ionisation energies of three dichalcogenides were within 0.15 eV of the usual values on a substrate, so that with the narrow gaps their affinities came out 0.4 to 0.6 eV too large, while wide-gap BN's ionisation energy was 1.5 eV too small. Those tests were all without HSE06."}, "notes": ["X lies along the layer's a, and Y along its b.", "The layer's values leave out spin–orbit coupling.", "The shortest contact between the crystal's layers is H–H.", "The layer was relaxed with about 14 Å of vacuum between its images, keeping its symmetry, and wasn't tested for distortions or unstable vibrations. Its cell is converged to about 0.3% by its stress, with any steps made between relaxations in fixed cells.", "The space group and the ground state are the bulk crystal's, as are the sizes of the errors in the later notes, though their warnings about the method hold for the layer too.", "The remaining notes are on the crystal's structure and ground state.", "The gap in r²SCAN+rVV10 is typically 20 to 30% too narrow, by our tests."], "caution": "Some of these results are doubtful; see the notes after them.", "values": {"exfoliation_energy_meV_per_Å2": 12.3, "exfoliation_energy_meV_per_atom": 9, "layer_band_gap_eV": 3.44, "layer_gap_is_direct": null, "layer_least_direct_gap_eV": 3.46, "layer_least_direct_gap_at": "Γ", "layer_band_gap_hse06_eV": 4.37, "layer_ionisation_energy_eV": 4.64, "layer_electron_affinity_eV": 1.2, "layer_magnetic_order": "none", "layer_thickness_between_outermost_nuclei_Å": 15.1, "layer_strain_when_freed_percent": {"least": -0.2, "greatest": 0.2}, "layer_spacing_in_the_crystal_Å": 14.76, "shortest_contact_between_layers_Å": 2.32}, "structure": {"free_layer": {"layer_group_in_its_standard_setting": "p2_1/b11", "cell": {"a": 6.959, "b": 8.168, "gamma": 90.0}, "columns": ["element", "x", "y", "height_Å"], "atoms": [["K", 0.1094, 0.7167, -0.911], ["K", 0.3906, 0.2167, -0.911], ["K", 0.6094, 0.7833, 0.911], ["K", 0.8906, 0.2833, 0.911], ["H", 0.5044, 0.892, -7.549], ["H", 0.9957, 0.392, -7.549], ["H", 0.0552, 0.6503, -6.355], ["H", 0.4448, 0.1503, -6.355], ["H", 0.5936, 0.6407, -6.291], ["H", 0.9064, 0.1407, -6.291], ["H", 0.5461, 0.3679, -4.992], ["H", 0.9539, 0.8679, -4.992], ["H", 0.205, 0.8168, -4.977], ["H", 0.295, 0.3168, -4.977], ["H", 0.6268, 0.6541, -3.811], ["H", 0.8732, 0.1541, -3.811], ["H", 0.0998, 0.9241, -3.607], ["H", 0.4002, 0.4241, -3.607], ["H", 0.5998, 0.5759, 3.607], ["H", 0.9002, 0.0759, 3.607], ["H", 0.1268, 0.8459, 3.811], ["H", 0.3732, 0.3459, 3.811], ["H", 0.705, 0.6832, 4.977], ["H", 0.795, 0.1832, 4.977], ["H", 0.0461, 0.1321, 4.992], ["H", 0.4539, 0.6321, 4.992], ["H", 0.0936, 0.8593, 6.291], ["H", 0.4064, 0.3593, 6.291], ["H", 0.5552, 0.8497, 6.355], ["H", 0.9448, 0.3497, 6.355], ["H", 0.0044, 0.608, 7.549], ["H", 0.4956, 0.108, 7.549], ["C", 0.5188, 0.8955, -6.47], ["C", 0.9812, 0.3955, -6.47], ["C", 0.0145, 0.5422, -5.799], ["C", 0.4855, 0.0422, -5.799], ["C", 0.5682, 0.7549, -5.769], ["C", 0.9318, 0.2549, -5.769], ["C", 0.5037, 0.0482, -4.412], ["C", 0.9963, 0.5482, -4.412], ["C", 0.5872, 0.7618, -4.384], ["C", 0.9128, 0.2618, -4.384], ["C", 0.076, 0.8317, -4.371], ["C", 0.424, 0.3317, -4.371], ["C", 0.5587, 0.9078, -3.7], ["C", 0.9413, 0.4078, -3.7], ["C", 0.5774, 0.9135, -2.204], ["C", 0.9226, 0.4136, -2.204], ["C", 0.0774, 0.5864, 2.204], ["C", 0.4226, 0.0864, 2.204], ["C", 0.0587, 0.5922, 3.7], ["C", 0.4413, 0.0922, 3.7], ["C", 0.576, 0.6683, 4.371], ["C", 0.924, 0.1683, 4.371], ["C", 0.0872, 0.7382, 4.384], ["C", 0.4128, 0.2382, 4.384], ["C", 0.0037, 0.4518, 4.412], ["C", 0.4963, 0.9518, 4.412], ["C", 0.0682, 0.7451, 5.769], ["C", 0.4318, 0.2451, 5.769], ["C", 0.5145, 0.9578, 5.799], ["C", 0.9855, 0.4578, 5.799], ["C", 0.0188, 0.6045, 6.47], ["C", 0.4812, 0.1045, 6.47], ["O", 0.0326, 0.6839, -3.667], ["O", 0.4674, 0.1839, -3.667], ["O", 0.0622, 0.3673, -1.524], ["O", 0.4378, 0.8673, -1.524], ["O", 0.5622, 0.1327, 1.524], ["O", 0.9377, 0.6327, 1.524], ["O", 0.5326, 0.8161, 3.667], ["O", 0.9674, 0.3161, 3.667], ["S", 0.7121, 0.4896, -1.556], ["S", 0.7879, 0.9896, -1.556], ["S", 0.2121, 0.0104, 1.556], ["S", 0.2879, 0.5104, 1.556]], "relaxed_in": "r²SCAN+rVV10"}, "bulk_crystal": {"cell": {"a": 14.976, "b": 6.944, "c": 8.187, "beta": 99.66}, "sites": [["K", "4e", 0.0609, 0.1117, 0.3023], ["H", "4e", 0.2411, 0.1126, 0.1519], ["H", "4e", 0.2604, 0.6414, 0.42], ["H", "4e", 0.3334, 0.5395, 0.7331], ["H", "4e", 0.3361, 0.2119, 0.2863], ["H", "4e", 0.4288, 0.6117, 0.4808], ["H", "4e", 0.4285, 0.0721, 0.4807], ["H", "4e", 0.5116, 0.504, 0.2582], ["C", "4e", 0.1495, 0.5791, 0.1306], ["C", "4e", 0.2508, 0.5606, 0.1667], ["C", "4e", 0.2933, 0.0852, 0.2587], ["C", "4e", 0.2983, 0.5967, 0.3246], ["C", "4e", 0.2979, 0.0017, 0.5421], ["C", "4e", 0.3923, 0.5782, 0.3583], ["C", "4e", 0.3918, 0.0221, 0.5756], ["C", "4e", 0.4385, 0.5195, 0.2335], ["O", "4e", 0.1034, 0.0613, 0.6615], ["O", "4e", 0.2465, 0.0426, 0.3929], ["S", "4e", 0.1057, 0.7093, 0.5422]], "relaxed_in": "r²SCAN+rVV10", "starting_structure": "a measured one from the Crystallography Open Database"}}, "ground_state": {"method": "r²SCAN+rVV10", "program": "dft", "energy_above_hull_meV_per_atom": 198, "magnetic_order": "none"}, "notes_on_the_results": {"notes": ["The layer's gap comes out indirect, with its valence top at Γ and its conduction bottom at Y, but by under 0.1 eV, too little for the method to settle.", "In HSE06, by the DFT code, at the same positions and without spin–orbit coupling, the layer's gap is 4.37 eV, direct or nearly so. The crystal's gap in HSE06 is 4.31 eV."]}, "run_times": {"this_property": ["r²SCAN+rVV10 single point, 8 runs (76 atoms): from 9 s (24 k-points) to 18 s (12 k-points, cell with vacuum) on 16 vCPUs (AMD EPYC), summing to 1.7 min.", "r²SCAN+rVV10 relaxation in a fixed cell, 5 runs (76 atoms): from 29 s to 54 s (both of those: 12 k-points, cell with vacuum, 11 steps) on 16 vCPUs (AMD EPYC), summing to 3.2 min.", "r²SCAN+rVV10 single point with band energies, 3 runs (76 atoms, 12 k-points, cell with vacuum): from 29 s (bands at 18 k-points) to 41 s (bands at 34 k-points) on 16 vCPUs (AMD EPYC), summing to 1.9 min.", "HSE06 single point with band energies, 2 runs (76 atoms): 31 s (9 k-points, bands at 4 k-points) and 52 s (4 k-points, bands at 3 k-points, cell with vacuum) on 32 vCPUs (AMD EPYC).", "Together these used 2.6 vCPU-hours."]}}